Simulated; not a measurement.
{"material": "amorphous LaAlO₃", "defect": "interstitial Ag", "method": "These results are calculated by density functional theory, in the hybrid HSE06 unless a key names another functional. The film is modelled by 6 periodic cells, with no surface, which were chosen from 8 for a low energy and a wide gap. First the learned potential PET-MAD-S 1.6 quenched them from the melt at about 60 K/ps, with springs to keep hot anions from pairing. r²SCAN then aged each by keeping whichever of over 100 local disturbances lowered it, and r²SCAN+rVV10 relaxed it to zero stress. Plain r²SCAN then relaxed its atoms once more. Each site is a random hollow of a cell. The film only relaxes about the defect, and isn't melted or annealed with it, so an impurity that was there during growth may be bonded otherwise. The search can move the defect by a bond or more, and to another place at each charge. Our plane-wave PAW DFT code relaxed each charge at fixed volume and spin, first in r²SCAN (500 eV) from distorted starts and from the neighbouring charges' structures, and then in HSE06 (450 eV) from the best of those, at the k-point (¼, ¼, ¼), with Γ too for the band edges. Spin–orbit coupling and zero-point motion are left out. Charged cells have Kumagai and Oba's correction, and vertical levels that of Gake et al., both in our own code, with the film's dielectric constants from perturbation theory in r²SCAN, at Γ in one to three of its cells.", "known_error": "In our tests, mostly on vacancies, H and main-group guests in oxides and nitrides, a site's thermodynamic level in HSE06 moved by 0.05 eV in VASP at the same structures (root mean square), by 0.2 in a cell four times as large, and by 0.2 with 60% more starts, which moved a mean of six sites by 0.1. Most hardly moved, and a few by 1 eV or more. Those starts moved HSE06's vertical levels by 0.4 eV, and formation energies in both HSE06 and r²SCAN by 0.2, apart from two sites in Si₃N₄. Where we compared them, HSE06's gaps of such cells lay from about 1.5 eV under measured ones (SiO₂ and AlN) to about 1 over (Nb₂O₅), so whether a level near an edge is in a real film's gap isn't settled.", "check_against_measurements": "In HSE06, eleven vertical levels in amorphous oxides were 0.9 eV from measured absorption, photoemission and detrapping energies (root mean square), which misses our bar of 0.6, though an absorption also has the attraction that these leave out. The error in a change was 1.2 eV, against 2.1 for predicting none. HSE06's thermodynamic levels in two silicate glasses failed against redox potentials in melts: under 80% of pairs were in order, and changes were worse than predicting none. A melt compensates each charge and these cells don't, and the errors follow the defect's charge, by about 1 eV for each unit.", "definitions": "A level is the Fermi level at which two relaxed charges are equal in energy, whatever barrier lies between them. A vertical level keeps the atoms of its first charge, and has no attraction between electron and hole. Each method's edges are its own highest filled and lowest empty levels of the same cell with nothing added. They can be tail states, and they and the film's own traps can lie on the miscoordinated atoms that a fast quench leaves. U is the level at which a charge gains an electron less that at which it loses one. It is given only at sites where every carrier is on or beside the defect, and the spin on the Ag changes in both steps with no bond between anions made or broken, so its mean needn't be the difference of the mean levels. A carrier counts as spread if under about half of it lies in a sphere of 15 atoms' volume. So small a cell can't hold a shallow, hydrogen-like state. A state with no unpaired electron is spin-restricted. Each method has its own state of each charge, which is the lowest that it found, except that one with a spread carrier has to be 0.7 eV lower to count, and one with a carrier trapped elsewhere 0.5 eV. Charges that weren't tried can be lower, as the film itself can trap further carriers. A bond is any contact within 0.45 Å of the covalent radii's sum that no third atom bridges at over 80°. Formation energies have the Fermi level at the method's own valence edge, and exchange atoms with fcc Ag. They leave out what the glass itself gained, where undoing the defect shows a gain. If the Ag held all the change, its formal valence would be the charge. An atom's spin or share is that in its Voronoi cell.", "charges_tried": ["+3", "+2", "+1", "0", "−1"], "site": "1 of 6", "place_angstrom": [6.77, -0.01, 8.23], "the_host_cells_atoms_by_number_of_bonds_in_r2scan": {"Al": {"4": 18, "5": 3}, "La": {"6": 6, "7": 9, "8": 5, "9": 1}, "O": {"3": 19, "4": 42, "5": 2}}, "structure_before_relaxing_made_from_the_r2scan_host": {"lattice_angstrom": [[11.308, -0.097, 0.206], [-0.097, 11.416, 0.007], [0.204, 0.007, 11.607]], "positions_angstrom": {"Al1": [1.47, 2.74, 6.25], "Al2": [2.61, 8.55, 4.9], "Al3": [5.11, 5.37, 9.05], "Al4": [10.72, 0.56, 5.37], "Al5": [3.9, 3.0, 1.41], "Al6": [9.84, 9.94, 7.42], "Al7": [2.59, 4.5, 3.79], "Al8": [10.85, 7.65, 5.43], "Al9": [9.4, 4.23, 0.49], "Al10": [3.88, 0.74, 11.05], "Al11": [4.68, 2.21, 4.29], "Al12": [1.26, 10.45, 0.66], "Al13": [3.54, 9.13, 10.35], "Al14": [1.08, 6.88, 10.67], "Al15": [7.06, 7.38, 7.76], "Al16": [10.46, 9.15, 10.4], "Al17": [0.74, 9.8, 3.15], "Al18": [0.61, 4.41, 1.35], "Al19": [4.67, 7.02, 3.39], "Al20": [3.34, 0.16, 5.91], "Al21": [7.64, 9.97, 2.11], "La22": [6.93, 4.98, 2.39], "La23": [7.05, 3.17, 10.75], "La24": [7.0, 4.27, 6.32], "La25": [4.63, 10.68, 2.52], "La26": [1.61, 1.46, 2.86], "La27": [2.09, 5.69, 7.29], "La28": [3.55, 5.96, 0.56], "La29": [10.14, 7.19, 1.77], "La30": [7.06, 10.79, 10.01], "La31": [7.03, 7.64, 11.42], "La32": [4.37, 8.85, 7.37], "La33": [9.77, 5.81, 8.59], "La34": [1.37, 3.31, 9.9], "La35": [1.24, 11.2, 8.58], "La36": [10.24, 0.76, 11.65], "La37": [6.98, 11.3, 6.13], "La38": [7.73, 7.98, 4.71], "La39": [4.73, 2.14, 8.08], "La40": [10.33, 4.53, 4.85], "La41": [9.42, 1.89, 8.11], "La42": [8.16, 1.67, 3.16], "O43": [8.83, -0.09, 1.9], "O44": [5.46, 1.11, 10.31], "O45": [1.05, 4.07, 3.05], "O46": [3.28, 5.95, 3.18], "O47": [8.37, 1.33, 10.23], "O48": [6.22, 4.05, 8.69], "O49": [2.42, 3.74, 0.78], "O50": [3.03, 7.37, 6.08], "O51": [0.83, 0.72, 0.96], "O52": [9.27, 3.98, 6.99], "O53": [4.03, 8.61, 3.82], "O54": [9.3, 4.18, 10.26], "O55": [8.14, 8.28, 2.21], "O56": [8.94, 9.78, 10.97], "O57": [5.25, 9.03, 9.96], "O58": [11.01, 3.25, 0.4], "O59": [10.76, 9.21, 8.68], "O60": [0.01, 11.2, 3.86], "O61": [0.2, 9.25, 1.59], "O62": [5.29, 3.91, 0.98], "O63": [2.28, 4.11, 5.46], "O64": [8.03, 6.43, 6.65], "O65": [5.95, 1.5, 3.35], "O66": [5.06, 2.96, 5.77], "O67": [0.86, 5.82, 9.3], "O68": [6.89, 10.2, 3.76], "O69": [5.47, 5.98, 10.64], "O70": [3.55, 4.52, 8.88], "O71": [0.3, 2.2, 5.05], "O72": [9.04, 0.99, 5.26], "O73": [10.21, 4.85, 2.09], "O74": [9.87, 6.86, 4.19], "O75": [2.8, 9.53, 8.83], "O76": [7.05, 1.78, 7.45], "O77": [2.47, 1.4, 6.81], "O78": [3.68, 3.2, 3.19], "O79": [5.31, 6.98, 1.72], "O80": [2.21, 10.49, 2.44], "O81": [11.23, 1.38, 9.61], "O82": [0.78, 3.56, 7.61], "O83": [0.45, 10.33, 10.75], "O84": [5.43, 6.63, 7.86], "O85": [3.59, 0.8, 4.32], "O86": [8.13, 3.95, 4.2], "O87": [8.21, 5.77, 0.66], "O88": [6.28, 10.05, 0.96], "O89": [6.06, 6.34, 4.24], "O90": [0.99, 5.96, 0.57], "O91": [4.71, 11.34, 6.86], "O92": [3.79, 1.29, 1.13], "O93": [8.23, 3.04, 1.16], "O94": [2.86, 1.42, 9.79], "O95": [11.26, 6.31, 6.47], "O96": [3.17, 10.48, 11.45], "O97": [10.81, 7.54, 10.97], "O98": [0.94, 8.45, 4.29], "O99": [9.76, 8.92, 5.99], "O100": [7.98, 7.35, 9.24], "O101": [2.65, 7.69, 10.85], "O102": [6.69, 8.86, 6.8], "O103": [10.95, -0.05, 6.99], "O104": [2.56, 10.01, 5.87], "O105": [8.41, 10.8, 7.94], "Ag106": [6.77, -0.01, 8.23]}}, "gap_in_hse06_ev": 5.22, "gap_in_r2scan_ev": 4.06, "levels": [{"charges": "+3/+2", "above_valence_edge_in_hse06_ev": 0.65, "below_conduction_edge_in_hse06_ev": 4.57, "above_valence_edge_in_r2scan_ev": 0.06}, {"charges": "+2/+1", "above_valence_edge_in_hse06_ev": 1.34, "below_conduction_edge_in_hse06_ev": 3.88, "above_valence_edge_in_r2scan_ev": 0.74}, {"charges": "+1/0", "above_valence_edge_in_hse06_ev": 4.26, "below_conduction_edge_in_hse06_ev": 0.96, "above_valence_edge_in_r2scan_ev": 3.38}, {"charges": "0/−1", "above_valence_edge_in_hse06_ev": 3.75, "below_conduction_edge_in_hse06_ev": 1.47, "above_valence_edge_in_r2scan_ev": 2.69}, {"charges": "+1/−1", "above_valence_edge_in_hse06_ev": 4.01, "below_conduction_edge_in_hse06_ev": 1.21, "above_valence_edge_in_r2scan_ev": 3.03}], "vertical_levels": [{"from_charge": "+3", "to_charge": "+2", "above_valence_edge_in_hse06_ev": 2.06, "below_conduction_edge_in_hse06_ev": 3.15}, {"from_charge": "+2", "to_charge": "+3", "above_valence_edge_in_hse06_ev": -0.53, "below_conduction_edge_in_hse06_ev": 5.75, "notes_on_hse06": ["Here it lies within the valence band."]}, {"from_charge": "+2", "to_charge": "+1", "above_valence_edge_in_hse06_ev": 2.75, "below_conduction_edge_in_hse06_ev": 2.47}, {"from_charge": "+1", "to_charge": "+2", "above_valence_edge_in_hse06_ev": 0.05, "below_conduction_edge_in_hse06_ev": 5.17}, {"from_charge": "0", "to_charge": "+1", "above_valence_edge_in_hse06_ev": 2.49, "below_conduction_edge_in_hse06_ev": 2.73}, {"from_charge": "0", "to_charge": "−1", "above_valence_edge_in_hse06_ev": 4.89, "below_conduction_edge_in_hse06_ev": 0.33}, {"from_charge": "−1", "to_charge": "0", "above_valence_edge_in_hse06_ev": 2.3, "below_conduction_edge_in_hse06_ev": 2.92}], "u_by_charge_in_hse06_ev": {"+2": 0.69, "+1": 2.92, "0": -0.51}, "states_in_hse06": [{"charge": "+3", "unpaired_electrons": 0, "carriers": "on or beside the defect", "lowest_of_the_charges_tried_at_fermi_levels": "below 0.65 eV", "formation_energy_in_r2scan_ev": -0.08, "correction_included_in_hse06_ev": 1.74, "bonds_of_the_added_Ag": "O at 1.96, O at 1.97, O at 1.99, O at 2.01 Å", "other_minima": [{"uncorrected_energy_over_this_in_hse06_ev": 0.29, "unpaired_electrons": 2, "carriers": "some trapped elsewhere in the film"}], "unpaired_electrons_tried_in_either_method": [0, 2], "starts": {"HSE06": 2, "r²SCAN": 20}, "largest_force_ev_per_angstrom": 0.032, "relaxed_positions_of_atoms_that_moved_over_0.15_angstrom": {"Al3": [5.0, 5.24, 9.06], "Al6": [10.08, 9.94, 7.24], "Al10": [3.73, 0.81, 11.15], "Al15": [6.8, 6.91, 7.64], "Al21": [7.52, 9.85, 2.19], "La23": [7.11, 3.39, 10.75], "La24": [7.07, 3.94, 6.24], "La25": [4.47, 10.66, 2.71], "La30": [6.84, 11.05, 10.85], "La31": [6.88, 7.53, 11.5], "La33": [9.93, 5.56, 8.41], "La36": [10.27, 1.05, 11.66], "La40": [10.38, 4.45, 4.73], "O43": [8.39, -0.17, 1.43], "O44": [5.34, 1.22, 10.48], "O52": [9.34, 3.84, 6.97], "O56": [8.72, 9.39, 10.44], "O57": [5.3, 9.13, 10.14], "O62": [5.42, 3.81, 1.06], "O64": [7.9, 6.16, 6.58], "O65": [6.01, 1.36, 3.73], "O66": [4.95, 2.95, 5.9], "O68": [7.05, 10.1, 3.88], "O69": [5.41, 5.83, 10.65], "O70": [3.51, 4.34, 8.87], "O83": [0.24, 10.43, 10.78], "O84": [5.12, 6.53, 7.87], "O86": [8.18, 3.81, 4.1], "O88": [6.04, 9.84, 1.19], "O93": [8.37, 2.95, 1.12], "O95": [11.3, 6.19, 6.38], "O100": [7.71, 7.13, 9.16], "O102": [6.81, 8.65, 7.03], "O105": [8.53, 10.69, 7.8], "Ag106": [8.04, -2.4, 8.64]}}, {"charge": "+2", "unpaired_electrons": 1, "carriers": "on or beside the defect", "lowest_of_the_charges_tried_at_fermi_levels": "above 0.65 eV and below 1.34 eV", "formation_energy_in_r2scan_ev": -0.01, "correction_included_in_hse06_ev": 0.92, "bonds_of_the_added_Ag": "O at 2.07, O at 2.10, O at 2.13, O at 2.19 Å", "atoms_with_most_spin": [{"atom": "Ag106", "spin": 0.42}, {"atom": "O56", "spin": 0.16, "from_the_added_atom_angstrom": 2.1, "bonds": "Al at 1.78, Ag at 2.13, La at 2.47, La at 2.73 Å"}, {"atom": "O100", "spin": 0.15, "from_the_added_atom_angstrom": 2.1, "bonds": "Al at 1.77, Ag at 2.10, La at 2.50, La at 2.61 Å"}, {"atom": "O102", "spin": 0.13, "from_the_added_atom_angstrom": 2.2, "bonds": "Al at 1.83, Ag at 2.19, La at 2.46, La at 2.56, La at 2.81 Å"}], "unpaired_electrons_tried_in_either_method": [1], "starts": {"HSE06": 1, "r²SCAN": 15}, "largest_force_ev_per_angstrom": 0.027, "relaxed_positions_of_atoms_that_moved_over_0.15_angstrom": {"Al3": [5.02, 5.24, 9.05], "Al6": [10.06, 9.96, 7.26], "Al10": [3.74, 0.81, 11.15], "Al15": [6.84, 6.97, 7.64], "Al21": [7.53, 9.86, 2.2], "La23": [7.1, 3.38, 10.76], "La24": [7.06, 3.96, 6.26], "La25": [4.49, 10.68, 2.73], "La30": [6.86, 11.02, 10.85], "La31": [6.93, 7.51, 11.44], "La33": [9.86, 5.61, 8.45], "La36": [10.27, 1.04, 11.67], "O43": [8.41, -0.14, 1.48], "O44": [5.34, 1.22, 10.47], "O56": [8.72, 9.41, 10.66], "O57": [5.3, 9.1, 10.15], "O62": [5.42, 3.81, 1.07], "O64": [7.91, 6.18, 6.55], "O65": [5.99, 1.39, 3.68], "O66": [4.94, 2.96, 5.9], "O68": [7.03, 10.13, 3.88], "O69": [5.43, 5.82, 10.64], "O70": [3.5, 4.36, 8.88], "O83": [0.26, 10.43, 10.8], "O84": [5.17, 6.53, 7.86], "O86": [8.18, 3.82, 4.12], "O88": [6.05, 9.87, 1.21], "O93": [8.36, 2.95, 1.14], "O100": [7.78, 7.01, 9.15], "O102": [6.73, 8.65, 6.93], "O105": [8.56, 10.79, 7.74], "Ag106": [8.05, -2.36, 8.69]}}, {"charge": "+1", "unpaired_electrons": 0, "carriers": "on or beside the defect", "lowest_of_the_charges_tried_at_fermi_levels": "above 1.34 eV and below 4.01 eV", "formation_energy_in_r2scan_ev": 0.73, "correction_included_in_hse06_ev": 0.34, "bonds_of_the_added_Ag": "O at 2.16, O at 2.28, O at 2.29, O at 2.43, La at 2.92 Å", "unpaired_electrons_tried_in_either_method": [0, 2], "starts": {"HSE06": 1, "r²SCAN": 18}, "largest_force_ev_per_angstrom": 0.033, "relaxed_positions_of_atoms_that_moved_over_0.15_angstrom": {"Al6": [10.01, 9.95, 7.28], "Al10": [3.73, 0.81, 11.16], "Al15": [6.9, 7.06, 7.65], "Al21": [7.53, 9.87, 2.21], "La23": [7.1, 3.38, 10.76], "La24": [7.02, 4.02, 6.28], "La25": [4.5, 10.68, 2.77], "La30": [6.85, 11.03, 10.91], "La33": [9.8, 5.65, 8.47], "La36": [10.24, 1.04, 11.68], "O43": [8.4, -0.1, 1.53], "O44": [5.32, 1.22, 10.48], "O56": [8.7, 9.4, 10.93], "O57": [5.29, 9.11, 10.17], "O62": [5.41, 3.8, 1.08], "O64": [7.94, 6.22, 6.55], "O65": [5.96, 1.4, 3.69], "O66": [4.92, 2.99, 5.91], "O68": [7.01, 10.16, 3.88], "O69": [5.44, 5.8, 10.64], "O83": [0.24, 10.42, 10.82], "O84": [5.23, 6.54, 7.88], "O85": [3.46, 0.87, 4.4], "O88": [6.03, 9.88, 1.25], "O96": [3.02, 10.53, 11.48], "O100": [7.83, 6.96, 9.14], "O102": [6.64, 8.65, 6.79], "O103": [11.1, -0.05, 6.91], "O105": [8.56, 10.87, 7.64], "Ag106": [7.92, -2.19, 8.82]}}, {"charge": "0", "unpaired_electrons": 1, "carriers": "on or beside the defect", "formation_energy_in_r2scan_ev": 4.1, "bonds_of_the_added_Ag": "O at 2.25, O at 2.36, O at 2.44, La at 2.82 Å", "atoms_with_most_spin": [{"atom": "Ag106", "spin": 0.43}, {"atom": "La30", "spin": 0.13, "from_the_added_atom_angstrom": 2.8, "bonds": "O at 2.27, O at 2.29, O at 2.32, O at 2.44, O at 2.72, Ag at 2.82 Å"}], "other_minima": [{"uncorrected_energy_over_this_in_hse06_ev": 0.3, "unpaired_electrons": 1}], "unpaired_electrons_tried_in_either_method": [1], "starts": {"HSE06": 2, "r²SCAN": 19}, "largest_force_ev_per_angstrom": 0.034, "relaxed_positions_of_atoms_that_moved_over_0.15_angstrom": {"Al2": [2.64, 8.68, 4.71], "Al3": [5.0, 5.25, 9.07], "Al5": [4.03, 3.12, 1.4], "Al6": [9.98, 9.9, 7.29], "Al9": [9.57, 4.26, 0.54], "Al10": [3.64, 0.83, 11.17], "Al12": [0.93, 10.44, 0.45], "Al13": [3.46, 9.2, 10.48], "Al14": [0.9, 6.93, 10.57], "Al15": [6.92, 7.15, 7.77], "Al16": [10.18, 9.12, 10.33], "Al18": [0.82, 4.53, 1.29], "Al19": [4.78, 6.9, 3.55], "Al21": [7.7, 9.91, 2.24], "La23": [7.2, 3.63, 10.75], "La24": [6.99, 4.11, 6.26], "La25": [4.73, 10.6, 3.03], "La26": [1.63, 1.61, 2.82], "La28": [3.54, 6.45, 0.52], "La30": [6.92, 11.29, 11.13], "La32": [4.33, 8.9, 7.18], "La34": [1.41, 3.44, 9.75], "La36": [10.29, 1.17, 11.64], "La38": [7.73, 7.83, 4.78], "La39": [4.8, 2.0, 8.14], "O43": [8.6, -0.08, 1.57], "O44": [5.23, 1.14, 10.47], "O46": [3.22, 6.14, 3.26], "O47": [8.32, 1.53, 10.25], "O49": [2.66, 4.06, 0.78], "O50": [2.86, 7.49, 6.03], "O51": [0.74, 0.62, 1.08], "O53": [4.49, 8.51, 4.23], "O54": [9.51, 4.21, 10.32], "O56": [8.55, 9.5, 10.82], "O57": [4.86, 8.45, 11.12], "O58": [11.25, 3.3, 0.41], "O60": [0.14, 11.24, 3.77], "O61": [0.37, 9.26, 1.61], "O62": [5.67, 3.54, 1.12], "O64": [7.93, 6.26, 6.67], "O65": [5.99, 1.36, 3.76], "O66": [4.92, 3.01, 5.91], "O67": [0.78, 5.89, 9.2], "O68": [7.17, 10.19, 3.91], "O69": [5.42, 5.63, 10.73], "O72": [9.18, 0.97, 5.14], "O73": [10.37, 4.93, 2.03], "O74": [9.82, 6.72, 4.2], "O75": [3.24, 9.9, 8.91], "O76": [7.09, 1.83, 7.28], "O78": [3.86, 3.36, 3.2], "O79": [5.45, 6.79, 1.89], "O80": [2.56, 9.84, 3.18], "O83": [0.04, 10.44, 10.7], "O84": [5.23, 6.63, 7.98], "O85": [3.4, 0.98, 4.34], "O86": [8.22, 3.8, 4.18], "O87": [8.19, 5.61, 0.65], "O88": [6.16, 10.01, 1.38], "O89": [6.1, 6.07, 4.38], "O90": [1.02, 6.1, 0.49], "O91": [4.75, 11.38, 6.6], "O92": [3.59, 1.42, 1.23], "O93": [8.57, 2.91, 1.18], "O94": [2.69, 1.47, 9.86], "O96": [2.86, 10.57, 11.5], "O97": [10.64, 7.57, 11.01], "O100": [7.84, 7.02, 9.24], "O101": [2.32, 7.9, 10.61], "O102": [6.68, 8.65, 6.75], "O103": [11.16, -0.15, 6.89], "O105": [8.62, 10.88, 7.7], "Ag106": [7.22, -1.76, 8.83]}}, {"charge": "−1", "unpaired_electrons": 0, "carriers": "on or beside the defect", "lowest_of_the_charges_tried_at_fermi_levels": "above 4.01 eV", "formation_energy_in_r2scan_ev": 6.8, "correction_included_in_hse06_ev": -0.12, "bonds_of_the_added_Ag": "O at 2.46, La at 2.86, La at 2.88, La at 2.97, Al at 3.00, La at 3.28 Å", "unpaired_electrons_tried_in_either_method": [0], "starts": {"HSE06": 1, "r²SCAN": 21}, "largest_force_ev_per_angstrom": 0.023, "relaxed_positions_of_atoms_that_moved_over_0.15_angstrom": {"Al2": [2.48, 8.8, 4.63], "Al11": [4.59, 2.33, 4.32], "Al12": [1.11, 10.37, 0.35], "Al16": [10.31, 9.08, 10.33], "Al20": [3.29, 0.15, 5.73], "La25": [4.78, 10.72, 2.96], "La30": [7.01, 10.89, 10.3], "La32": [4.31, 8.7, 6.85], "La35": [1.3, 11.09, 8.46], "La36": [10.29, 0.93, 11.61], "La39": [4.68, 2.42, 8.1], "O43": [8.89, -0.03, 1.77], "O44": [5.47, 1.31, 10.62], "O50": [2.68, 7.44, 5.82], "O51": [0.86, 0.53, 0.99], "O53": [4.3, 8.53, 4.13], "O56": [8.79, 9.56, 10.99], "O57": [5.3, 9.01, 10.34], "O59": [10.68, 9.08, 8.62], "O60": [-0.06, 11.28, 3.72], "O61": [0.41, 9.23, 1.5], "O68": [7.14, 10.34, 3.79], "O75": [2.87, 9.26, 8.71], "O76": [7.05, 1.94, 7.38], "O78": [3.78, 3.39, 3.15], "O80": [2.43, 10.06, 3.21], "O83": [0.25, 10.37, 10.58], "O85": [3.27, 1.14, 4.28], "O88": [6.28, 10.15, 1.14], "O89": [6.06, 6.2, 4.3], "O91": [4.81, 10.97, 5.46], "O92": [3.65, 1.28, 1.24], "O96": [3.02, 10.48, 11.31], "O98": [0.7, 8.47, 4.23], "O104": [2.35, 10.08, 5.96], "Ag106": [4.72, -0.43, 8.53]}}]}